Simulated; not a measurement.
{"formula": "Ba2TiO3(TeO3)", "space_group": "R3", "property": "elastic stiffness", "method": {"name": "r²SCAN, from the stresses under strains of about 1% with the atoms relaxed, at 0 K", "program": "dft", "known_error": "In our tests of r²SCAN on semiconductors and insulators without moments, the bulk modulus was typically 6% from the measured one (167 crystals), and the shear modulus 4%, mostly too high (57)."}, "notes": ["The constants are the independent ones, in Voigt's notation, with x along a and y in the plane of a and b.", "The first three moduli are a polycrystal's, as Hill's means of Reuss's and Voigt's bounds, and they give the sound speeds and the Debye temperature. The hydrostatic bulk modulus is a single crystal's, in the limit of zero pressure. The minimum conductivity is Cahill's estimate of what vibrations alone would carry in the same solid fully disordered, at high temperature, and isn't the crystal's.", "An elastically stable crystal can still have unstable vibrations.", "The values leave out spin–orbit coupling.", "The remaining notes are on the crystal's structure and ground state.", "The gap in r²SCAN is typically 20 to 30% too narrow, by our tests."], "caution": "Some of these results are doubtful; see the notes after them.", "values": {"bulk_modulus_GPa": 67.1, "shear_modulus_GPa": 20.1, "young_modulus_GPa": 54.8, "poisson_ratio": 0.36, "elastically_stable": true, "elastic_constants_GPa": {"C11": 137, "C12": 58.1, "C13": 37.8, "C33": 86.2, "C44": 17.9, "C14": 18.3, "C15": 11.0}, "density_g_per_cm3": 5.97, "hydrostatic_bulk_modulus_GPa": 64.5, "bulk_modulus_bounds_GPa": [64.5, 69.6], "shear_modulus_bounds_GPa": [10.1, 30.0], "universal_anisotropy_index": 9.9, "bulk_over_shear_modulus": 3.34, "young_moduli_along_x_y_z_GPa": [47.1, 47.1, 71.5], "linear_compressibilities_along_x_y_z_per_TPa": [3.48, 3.48, 8.55], "longitudinal_sound_speed_km_per_s": 3.96, "transverse_sound_speed_km_per_s": 1.83, "mean_sound_speed_km_per_s": 2.07, "debye_temperature_K": 248, "minimum_lattice_thermal_conductivity_W_per_m_K": 0.69}, "structure": {"cell": {"a": 5.92, "c": 15.01}, "sites": [["Ba", "3a", 0, 0, 0], ["Ba", "3a", 0, 0, 0.4925], ["Ti", "3a", 0, 0, 0.7446], ["Te", "3a", 0, 0, 0.2422], ["O", "9b", 0.1521, 0.8125, 0.842], ["O", "9b", 0.1506, 0.3578, 0.3545]], "relaxed_in": "r²SCAN", "starting_structure": "a calculated one from the Alexandria database"}, "ground_state": {"method": "r²SCAN", "program": "dft", "energy_above_hull_meV_per_atom": 102, "magnetic_order": "none"}, "notes_on_the_results": {"notes": ["The crystal is so anisotropic that its polycrystal's shear modulus, and what follows from that, is only a rough guide."]}, "run_times": {"this_property": ["r²SCAN relaxation in a fixed cell for the elastic constants, 4 runs (10 atoms, 5×5×5 k-mesh): from 16 s (5 steps) to 32 s (6 steps) on 16 vCPUs, summing to 88 s.", "r²SCAN relaxation in a fixed cell for the elastic constants (10 atoms, 5×5×5 k-mesh, 3 steps): 20 s on 4 vCPUs (AMD EPYC).", "Together these used 25 vCPU-minutes."]}}